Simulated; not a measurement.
{"formula": "KAuSe", "space_group": "Cmcm", "property": "point defect", "of": {"defect": "K on Au's site"}, "method": {"name": "r²SCAN+rVV10 supercell at one k-point, searched from several starting structures in PBEsol, corrected for its size, and set against HSE06's band edges", "program": "VASP 6.6.1, with our DFT code for the band edges and the permittivity, and pydefect 0.10.1 for the correction"}, "notes": ["Charges from +2 to −2 were calculated, in a supercell of 48 atoms whose images lie 12.3 Å apart. There, at one mean-value k-point, away from Γ, VASP relaxed 15 defect structures with PBEsol, and then, with r²SCAN+rVV10, the best at each charge that the defect held. A relaxation stops, often at its first step in the second functional, once it is predicted to gain under 4 meV more in the first or 8 meV in the second, and that gain is counted. One that runs out of steps may have up to 50 meV left. The size correction (after Kumagai and Oba) uses a static permittivity of 5.5 to 10.7 by axis.", "An electron that might trap itself beside it wasn't sought. Only the nearest neighbours are listed, so longer bonds may be left out.", "The remaining notes are on the crystal's structure and ground state.", "The gap in r²SCAN+rVV10 is typically 20 to 30% too narrow, by our tests.", "With spin–orbit coupling a gap in r²SCAN+rVV10 is usually too narrow, so it needn't be nearer the real one than the gap without."], "caution": "Some of these results are doubtful; see the notes after them.", "structure": {"cell": {"a": 6.413, "b": 8.099, "c": 6.593}, "sites": [["K", "4c", 0, 0.3641, 0.25], ["Au", "4a", 0, 0, 0], ["Se", "4c", 0, 0.7785, 0.25]], "relaxed_in": "r²SCAN+rVV10", "starting_structure": "a measured one from the Crystallography Open Database"}, "values": {"stable_charges": null, "transition_levels": null, "formation_energy_with_fermi_level_at_valence_band_top_eV": null, "formation_energy_with_fermi_level_in_mid_gap_eV": null}, "ground_state": {"method": "r²SCAN+rVV10", "program": "our DFT code", "energy_above_hull_meV_per_atom": 0, "magnetic_order": "none"}, "notes_on_the_results": {"notes": ["The band edges are HSE06's, by our DFT code, 2.7 eV apart. Aligned by the mean electrostatic potential, HSE06's valence-band top lies 0.38 eV below r²SCAN+rVV10's, and its conduction-band bottom 0.18 eV above r²SCAN+rVV10's, whose gap is 2.18 eV with the supercell's settings. These values leave out spin–orbit coupling, which narrows the ground state's gap by 0.12 eV. Unless it is said below, a deep level stays put while those edges move, so its depth changes by that edge's shift.", "The defect's levels aren't settled, since at a charge of −2 the whole cell rearranged. Started from the same rearrangement, the perfect supercell gains nothing that matters in PBEsol, so the rearrangement is the defect's own, and reaches too far for this cell.", "The study goes on without counting those runs of the defect, so none of the numbers below is settled. That leaves no calculated state at a charge of −2, though one there may be stable. It may lie far lower, so any formation energy below may be far too high, and any charge beyond those that were calculated is a guess. As the Fermi level rises through the gap, the defect's charge goes from +1 to 0. (+1/0) lies 0.09 eV above the valence-band top and 2.65 eV below the conduction-band bottom: its hole traps itself on and around one Se (one with 1 Au and 6 K neighbours), though it is at the point of spreading. That comes from the closed shell's own orbital, counted from the band edge, which avoids the self-interaction that spreads such a carrier. This level moves with that edge, so HSE06's shift is no part of its depth. In our tests a carrier that spreads this far over its neighbours came out 0.2 to 0.3 eV too deep in a cell of the usual size. This study doesn't try the perfect crystal, which may trap a hole as deeply by itself.", "At a charge of 0, it has 4 Se at 3.00 to 3.32 Å, 4 K at 3.31 to 3.63 Å and 2 Au at 3.45 Å, where Au had 2 Se at 2.44 Å, 2 Au at 3.30 Å and 2 K at 3.38 Å, and lies 1.1 Å off the site. At a charge of +1 the defect has the trapped hole. 30% of its orbital is on one Se, with 20% on one Au and 18% on another Se, up to 4.8 Å away. The first Se's bond to Au, of 2.42 Å, shortens by 0.02 Å, and its 6 bonds to K, of 3.00 to 3.65 Å, lengthen by between 0.01 and 0.27 Å.", "Formation energy, not settled: 0.98 eV with the Fermi level in mid-gap (0.89 eV at the valence-band top and 0.98 eV at the conduction-band bottom), under the conditions of growth that favour the defect most, with chemical potentials, counted from the elements at 0 K, of −1.75 eV for K and 0.00 eV for Au, in equilibrium with solid K₃AuSe₂ from the Materials Project. Under the conditions that favour it least, it costs 0.34 eV more.", "At a charge of −2 at least one starting structure didn't settle, or rearranged the whole cell, and is left out.", "These further numbers aren't settled. A state at a charge of −2 isn't counted, since the whole cell rearranged. If it is counted, then by r²SCAN+rVV10's own states, at 0 and −2, without the trapped one, (0/−2) lies 0.16 eV below the conduction-band bottom. The distortion that traps the hole costs 0.36 eV, so that its light would peak at 2.30 eV."], "on_the_method": {"known_error": "This sort of defect wasn't checked systematically, but donors' levels deeper than 0.1 eV were 0.4 eV from measured ones on average, and anion vacancies' 0.6 eV; formation energies were 0.5 eV off for Schottky and Frenkel pairs, nearly all in halides, and a like calculation of neutral oxygen vacancies was 0.8 eV off."}}, "run_times": {"this_property": ["Our DFT code, r²SCAN single point, 2 runs (6 atoms): 7 s (60 k-points) and 9 s (216 k-points) on 4 vCPUs (AMD EPYC).", "Our DFT code, r²SCAN single point with band energies, 3 runs (6 atoms, 60 k-points): from 7 s (bands at 16 k-points) to 11 s (bands at 76 k-points) on 4 vCPUs (AMD EPYC), summing to 26 s.", "Our DFT code, HSE06 single point with band energies (6 atoms, 64 k-points, bands at 3 k-points): 45 s on 16 vCPUs (AMD EPYC).", "Our DFT code, r²SCAN single point with band energies (6 atoms, 180 k-points, bands at 4 k-points): 11 s on 4 vCPUs (AMD EPYC).", "Our DFT code, r²SCAN DFPT Γ-point phonons, permittivity and Born charges with their ground state (6 atoms, 108 k-points, further k-points of its own for the field's response): 31 s on 16 vCPUs (AMD EPYC).", "pydefect, finite-size charge corrections, 18 runs: 2 to 5 s each on 4 vCPUs, summing to 40 s.", "Its runs, timed or not, include those on the perfect crystal, and any on an element, but not those behind its hull of competing phases."]}}